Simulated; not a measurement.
{"property": "capture of carriers at a defect's level", "host": "wurtzite AlN", "formula": "AlN", "space_group": "P6_3mc", "defect": "B on a site of Al next to Zr on a site of Al", "symbol": "B_Al–Zr_Al", "level": "(-1/-2)", "series": ["Capture at the levels of B_Al–Zr_Al in wurtzite AlN", "Capture at the (-1/-2) level of B_Al in wurtzite AlN, alone and with a neighbouring defect", "Capture at the (-1/-2) level of Zr_Al in wurtzite AlN, alone and with a neighbouring defect"], "method": "Every value is calculated by DFT, and not measured, in our plane-wave PAW DFT code. Each is under its method's name: the screened hybrid HSE06; DD-r²SCAN, which is r²SCAN with a share of 1/ε∞ = 0.236 of unscreened exact exchange; the middle-range hybrid HISS; or plain r²SCAN, whose gap is too narrow. The cell has 160 sites, on r²SCAN's lattice, with one mean-value k-point and smooth cutoffs centred on 480 eV (HSE06 and HISS) and 510 eV (DD-r²SCAN and r²SCAN). Each charge's start came from a search of many sites, shapes and spins in r²SCAN and HSE06, on an earlier build. HSE06 relaxed those starts. To find two states that a downhill path joins, one charge's structure is then given the other charge and relaxed. Each method relaxed both states at those spins, and followed each along the line through the minima, with closed shells kept unpolarised. Lower electronic states were searched for at both minima's structures, and not at the other points. The points take a looser SCF tolerance than the default, which moved a test's energy by under 0.2 meV. Where the carrier leaves its orbital on the defect, the difference of the two curves is extended as a straight line. Levels have Kumagai and Oba's correction (Phys. Rev. B 89, 195205), and count from that method's own band edges. The ions beyond the cell are added, as a second vibration that a point charge displaces, to the relaxation energies, Huang–Rhys factors, light, barriers and cross-sections. Cross-sections follow Alkauskas, Yan and Van de Walle (Phys. Rev. B 90, 075202), on each method's anharmonic curves. All take HSE06's electron–phonon coupling with the bands within 26 meV of the edge, uncorrected for the cell's charge, and a point charge's Sommerfeld factor at HSE06's harmonic mean mass. That analysis is by our own code. There is no spin–orbit coupling, dispersion term, vibrational entropy or narrowing of the gap by vibrations.", "lab_check": {"result": "This kind missed most of the marks that were set before it was compared with measurements. Only its levels passed. The figures are HSE06's, mostly for Si, Ge and GaN, and no gate oxide or silicon nitride was checked.", "levels": "Passed in HSE06 and DD-r²SCAN, and missed in the other two. 55 of 57 were found, and missed by 0.13 eV on average (10% of the gap), and by up to 0.67. DD-r²SCAN's missed by 0.13, HISS's by 0.18 and r²SCAN's by 0.28. Differences within a host missed by 0.14 eV, which is 90% of their mean size, though those over 0.2 eV had the right sign in 93% of pairs. The only three in oxides (Ga₂O₃ and ZnO) were all about 0.4 eV too shallow (34 to 71% of their depth). HSE06's gaps of GaN and AlN are 8% too narrow, and the other hybrids' 5 to 16% too wide. Oxides' gaps may be further off.", "relaxation_energies": "Missed. 20 were too large by 0.17 eV on average (53% of the measured mean), as an offset and not a factor, and the other hybrids' were larger still. In GaN about 0.07 eV of that comes from how the measured ones are defined. Changes within a host were good to 28%, and those over 0.1 eV had the right sign in 96% of pairs. Ten phonon energies were 37% too low, largely as they leave out the ions beyond the cell.", "light": "Missed. All 16 energies were too low, by 0.45 eV on average (17%; DD-r²SCAN's missed by 12% and HISS's by 11%) and by up to 1.3 in ZnO, though changes over 0.2 eV within a host all had the right sign. Ten widths in GaN were within 11% on average, but their order was unreliable.", "cross_sections": "Missed badly. 30 of 44 got a value. The 16 that release under three times their relaxation energy were off by a median factor of 10, and by up to 10⁵. The other 14 were off by a median factor of about 6,000, and by up to 10¹⁰ or more, nearly all too low, as were all 7 at attractive centres.", "barriers": "Missed. The cross-sections' own had a value for only 11, which missed by 0.02 eV on average, or as much as their size. Of the 16 classical barriers on the curves, 8 were under 0.1 eV, and the rest were 0.12 to 2.3 eV. So a high barrier or a small cross-section here doesn't show that the real capture is slow."}, "known_error": "A random sample, of 69 levels of 25 defects, was repeated in HSE06 in a cell about twice as large, at one k-point. In gaps over 2 eV the levels moved by 0.3% of the gap on average, the relaxation energies by 1.5% of their mean and the barriers by 5% of theirs. In narrower gaps those were 1.3%, 7% and 27%, the last mostly in a few cases. Cross-sections typically moved under twofold, but at worst by over 10⁵ (in Ge). By the later, fuller set of those repeats, about one in nine distances between the minima, and one in seven Huang–Rhys factors, moved by 10% or more. Searching 26 crossings in all coordinates changed their barriers by about 20% of their mean, and lowered 5 by over 0.1 eV. In a small cell, VASP's HSE06 repeated 172 sums of the two relaxation energies to 0.3% of their mean in the wider gaps, and to 0.5% in the narrower. In one more it ended in another electronic state, and was 55% higher. A barrier that rests on an extended curve is rough. Searching 61 defects again, with three times the random moves, found a lower state at 7 of their 183 stable charges (4%).", "definitions": "Q is the mass-weighted distance along the straight line from the higher charge's minimum (x = 0) to the lower's (x = 1). A charge's relaxation energy is its energy at the other's structure above its own minimum. Its phonon energy is from the cell's curvature along Q about that minimum, and its Huang–Rhys factor counts the phonons in its relaxation. A barrier on the curves is the least classical energy at which the two states meet, with the carrier at its band's edge. Tunnelling or a crossing off the line can make a real activation energy far lower, and a repulsive centre's field adds to it. Marcus's is (released − λ)²/4λ, for the mean relaxation energy λ, where the two are within twofold. A capture is inverted if it releases more than the final charge's relaxation energy. Light's energies are vertical ones, between the level and that band's edge. They're given where they lie in the gap and both charges keep the carrier on the defect, and don't show that it glows. A width is at half height, for a Gaussian. It takes one vibration along the line for all those in the cell, and so is narrower than they would give wherever soft and stiff ones both take part. A cross-section is for direct capture by many phonons alone, into one final structure, and is the coefficient over √(3kT/m), with the density-of-states mass. It leaves out capture through excited or hydrogen-like states, other vibrations, Auger capture and light, so a real one can be far larger. The carrier is taken to be in its band, though many oxides trap holes by themselves. A host's atom between the sites, with an empty site beside it, has sometimes just swung aside by about 1 Å, with its bonds whole. A small v is a vacancy.", "notes_with_values_in_HSE06_unless_they_name_another_method": ["Some of these results are doubtful; see the notes after them."], "band_gap_eV": {"HSE06": 5.59, "DD-r²SCAN": 6.65, "HISS": 6.62, "r²SCAN": 4.91}, "level_above_valence_band_eV": {"HSE06": 5.49, "DD-r²SCAN": 6.12, "HISS": 6.14, "r²SCAN": 4.93}, "distance_between_the_minima_u½Å": {"HSE06": 2.32, "DD-r²SCAN": 2.2, "HISS": 2.41, "r²SCAN": 2.1}, "longest_move_of_an_atom_Å": {"HSE06": 0.21, "DD-r²SCAN": 0.2, "HISS": 0.22, "r²SCAN": 0.19}, "part_of_each_relaxation_energy_from_ions_beyond_the_cell_eV": 0.2, "states": [{"charge": -1, "net_spin_μB": 2, "structure_in_HSE06": "One B lies 0.57 Å from a 4-fold site of Al, with 3 N at 1.44 to 1.54 Å. One Zr lies 0.45 Å from a 4-fold site of Al, with 5 N at 2.13 to 2.60 Å. Those two atoms are 2.98 Å apart.", "relaxation_energy_eV": {"HSE06": 1.2, "DD-r²SCAN": 1.22, "HISS": 1.32, "r²SCAN": 1.11}, "phonon_energy_meV": {"HSE06": 36, "DD-r²SCAN": 39, "HISS": 37, "r²SCAN": 39}, "Huang_Rhys_factor": {"HSE06": 30.0, "DD-r²SCAN": 28.0, "HISS": 32.0, "r²SCAN": 25.0}}, {"charge": -2, "net_spin_μB": 1, "structure_in_HSE06": "One B lies 0.57 Å from a 4-fold site of Al, with 3 N at 1.39 to 1.54 Å. One Zr lies 0.44 Å from a 4-fold site of Al, with 5 N at 2.07 to 2.74 Å. Those two atoms are 3.06 Å apart.", "relaxation_energy_eV": {"HSE06": 1.06, "DD-r²SCAN": 1.05, "HISS": 1.16, "r²SCAN": 0.94}, "phonon_energy_meV": {"HSE06": 44, "DD-r²SCAN": 46, "HISS": 46, "r²SCAN": 44}, "Huang_Rhys_factor": {"HSE06": 21.0, "DD-r²SCAN": 20.0, "HISS": 23.0, "r²SCAN": 18.0}}], "electron_capture": {"reaction": "B_Al–Zr_Al(-1) + e⁻ → B_Al–Zr_Al(-2)", "centre": "repulsive", "energy_released_eV": {"HSE06": 0.11, "DD-r²SCAN": 0.53, "HISS": 0.47, "r²SCAN": -0.03}, "barrier_on_the_curves_eV": {"DD-r²SCAN": 0.08}, "Marcus's_barrier_eV": {"HSE06": 0.23, "DD-r²SCAN": 0.08, "HISS": 0.12, "r²SCAN": 0.27}, "absorbed_light_that_frees_the_carrier_eV": {"HSE06": 1.31, "DD-r²SCAN": 1.75, "HISS": 1.8, "r²SCAN": 1.08}, "direct_multiphonon_cross_section_at_300_K_cm²": {"HSE06": 2.4e-20, "DD-r²SCAN": 1.7e-17, "HISS": 3e-18, "r²SCAN": 4.4e-21}, "its_range_among_the_hybrids_in_decades": 2.9, "in_HSE06": {"coupling_eV_per_u½Å": 0.086, "coupling_taken_at": "B_Al–Zr_Al(-2)", "Sommerfeld_factor_at_300_K": 0.0077, "coefficient_at_300_K_cm³_per_s": 5.2e-13, "cross_section_cm²": {"150 K": 4.7e-23, "450 K": 4.3e-19}, "its_activation_energy_near_300_K_eV": 0.21}}, "hole_capture": {"reaction": "B_Al–Zr_Al(-2) + h⁺ → B_Al–Zr_Al(-1)", "centre": "attractive", "energy_released_eV": {"HSE06": 5.49, "DD-r²SCAN": 6.12, "HISS": 6.14, "r²SCAN": 4.93}, "barrier_rests_on_an_extended_curve_in": "HSE06, DD-r²SCAN, HISS and r²SCAN", "barrier_on_the_curves_eV": {"HSE06": "over 2.5", "DD-r²SCAN": "over 2.5", "HISS": "over 2.5", "r²SCAN": "over 2.5"}, "Marcus's_barrier_eV": {"HSE06": "over 2.5", "DD-r²SCAN": "over 2.5", "HISS": "over 2.5", "r²SCAN": "over 2.5"}, "emitted_light_eV": {"HSE06": 4.28, "DD-r²SCAN": 4.9, "HISS": 4.82, "r²SCAN": 3.82}, "its_width_at_0_K_eV": {"HSE06": 0.6, "DD-r²SCAN": 0.62, "HISS": 0.63, "r²SCAN": 0.6}, "doubts_on_the_cross_section": "In HSE06 the capture releases over three times its relaxation energy, where one vibration gives far too little, and other routes usually take over. The coupling along the line is very weak, as it is where symmetry forbids it, so other vibrations, or a band just past the edge, may carry the capture. An attractive centre often captures much faster through its hydrogen-like states.", "direct_multiphonon_cross_section_at_300_K_cm²": {"HSE06": "under 1e-24", "DD-r²SCAN": "under 1e-24", "HISS": "under 1e-24", "r²SCAN": "under 1e-24"}, "in_HSE06": {"coupling_eV_per_u½Å": 0.0004, "coupling_taken_at": "B_Al–Zr_Al(-1)", "Sommerfeld_factor_at_300_K": 32.0}}, "agreement_between_methods": {"the_level_lies": {"in the gap's upper half": "HSE06, DD-r²SCAN and HISS", "outside the gap": "r²SCAN"}, "the_lower_barrier_on_the_curves_is": {"the electron's": "HSE06, DD-r²SCAN, HISS and r²SCAN"}, "the_electron's_capture_is": {"not inverted": "HSE06, DD-r²SCAN, HISS and r²SCAN"}, "the_hole's_capture_is": {"inverted": "HSE06, DD-r²SCAN, HISS and r²SCAN"}, "range_of_λ_among_the_hybrids_as_percent_of_its_mean": 9}, "atoms_in_HSE06": {"orbital_that_takes_the_carrier": "By Löwdin's projections at x = 0.5 and one k-point, which can make like atoms differ, it has 33% on Zr1 (mostly d), 11% on Al3 (mostly p), 8% on Al2 (mostly p), 8% on Al1 (mostly p), 6% on N1 (mostly p) and 5% on N9 (mostly p), and 6% on the half of the atoms that is furthest from the defect.", "bonds_and_near_distances_that_change_most_Å_from_-1_to_-2": ["Al3–N10 1.959 → 2.109", "N7–Zr1 2.600 → 2.736", "N1–Al2 1.914 → 1.999", "N1–Al1 1.912 → 1.994", "N1–Zr1 2.128 → 2.070", "N8–Al2 1.899 → 1.953"], "columns": "atom | place at x = 0, in Å from the defect's middle | move to x = 1, in Å | moments at x = 0 and 1, in μB", "nearest_atoms": ["B1 | -0.93 0.54 -1.03 | 0.01 0.00 -0.13 | 0.02 0.00", "Zr1 | 0.93 -0.54 1.03 | -0.06 0.04 0.06 | 0.96 0.51", "N1 | -0.83 0.48 0.40 | 0.08 -0.04 -0.19 | 0.07 0.01", "N2 | -1.90 -0.48 -1.66 | -0.02 -0.01 -0.08 | 0.00 0.00", "N3 | -0.54 1.89 -1.66 | 0.00 0.02 -0.08 | 0.00 0.00", "N4 | 2.85 0.35 0.79 | -0.02 -0.01 0.01 | 0.03 0.02", "N5 | 1.13 -2.66 0.78 | -0.01 0.03 0.01 | 0.04 0.02", "N6 | 1.17 -0.68 3.42 | 0.03 -0.02 0.02 | 0.07 0.04", "N7 | 1.23 -0.71 -1.54 | 0.04 -0.02 -0.06 | 0.01 0.00", "Al1 | -0.47 2.06 1.43 | 0.01 -0.12 0.07 | 0.10 0.06", "Al2 | -2.01 -0.62 1.43 | 0.11 0.05 0.07 | 0.10 0.06", "Al3 | -0.40 0.23 3.84 | -0.02 0.01 -0.17 | 0.10 0.02", "N8 | -1.98 -2.42 0.82 | 0.01 0.02 0.01 | 0.02 0.02", "N9 | -2.02 -0.63 3.33 | -0.07 -0.05 0.10 | 0.04 0.01", "N10 | -0.45 0.26 5.79 | 0.00 0.00 -0.02 | 0.00 0.00"]}, "curves_in_HSE06": {"columns": "x | Q in u½Å | the cell's energy in eV above its own minimum, of B_Al–Zr_Al(-1) | of B_Al–Zr_Al(-2). Brackets mark a point that the curve leaves out, as one charge's electrons are changing their state there or before it, and a dash one that wasn't obtained.", "points": ["-1.63 | -3.77 | 2.627 | –", "-1.25 | -2.90 | 1.442 | –", "-0.85 | -1.98 | 0.624 | –", "-0.40 | -0.93 | 0.130 | (1.264)", "0.00 | 0.00 | 0.000 | 0.862", "0.25 | 0.58 | 0.054 | 0.546", "0.50 | 1.16 | 0.226 | 0.268", "0.75 | 1.74 | 0.536 | 0.073", "1.00 | 2.32 | 1.004 | 0.000", "1.35 | 3.14 | 1.967 | 0.172", "1.65 | 3.83 | 3.074 | 0.622", "1.95 | 4.53 | 4.488 | 1.417", "2.26 | 5.25 | (6.175) | 2.616"]}, "host_crystal": {"primitive_cell_Å": ["3.1071 0.0000 0.0000", "-1.5536 2.6908 0.0000", "0.0000 0.0000 4.9789"], "supercell_matrix": [[-4, 0, 0], [1, -2, 2], [2, 5, 0]], "nearest_image_Å": 12.4, "means_over_directions_in_r²SCAN": {"optical_permittivity": 4.24, "static_permittivity": 8.23, "mean_longitudinal_optical_phonon_meV": 113}, "masses_of_one_band_and_valley_in_HSE06": {"electron": {"density_of_states": 0.3, "harmonic_mean": 0.3}, "hole": {"density_of_states": 1.6, "harmonic_mean": 0.64}}}, "notes_on_the_results": {"notes_with_values_in_HSE06_unless_they_name_another_method": ["In r²SCAN the level lies outside the gap, so one of the two charges would give up its carrier to a band."]}, "run_times": ["HSE06 relaxation and search for lower electronic states in our DFT code, 3 runs (160 atoms): 24 to 29 s each on one H100.", "HSE06 in our DFT code: both charges' relaxations, the points of both curves, and the searches for lower electronic states (160 atoms): 247 s on one H100.", "HSE06 relaxation of the perfect supercell, and band edges in the primitive cell, in our DFT code (160 atoms): 16 s on one H200.", "HSE06 electron–phonon couplings with the band edges in our DFT code (160 atoms): 114 s on one H100.", "DD-r²SCAN in our DFT code: both charges' relaxations, the points of both curves, and the searches for lower electronic states (160 atoms): 250 s on one H100.", "DD-r²SCAN relaxation of the perfect supercell, and band edges in the primitive cell, in our DFT code (160 atoms): 17 s on one H200.", "HISS in our DFT code: both charges' relaxations, the points of both curves, and the searches for lower electronic states (160 atoms): 278 s on one H100.", "HISS relaxation of the perfect supercell, and band edges in the primitive cell, in our DFT code (160 atoms): 34 s on one H200.", "r²SCAN in our DFT code: both charges' relaxations, the points of both curves, and the searches for lower electronic states (160 atoms): 828 s on 32 vCPUs (AMD EPYC 9755).", "r²SCAN relaxation of the perfect supercell, and band edges in the primitive cell, in our DFT code (160 atoms): 12 s on one H200."]}